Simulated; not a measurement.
{"series": "SiBr(CH3)2*, on the clean faces of conductors", "what_changes": "the face", "about": "These values are gathered from the members' own records, and the series may have further members that aren't given here. A pair of members is compared in the methods that have both. The methods disagree on it if two put it in opposite orders, each by more than any stated margin, and it's otherwise too close to tell if one is within that margin. Signs are counted likewise. A percentage is null where the mean size is within the margin. Agreement between methods doesn't show that they're right.", "quantities": [{"quantity": "the energy of 2 CH4(g) + SiH4(g) + HBr(g) → SiBr(CH3)2* + 3.5 H2(g), in eV", "methods_and_checks": ["Plane-wave PAW DFT. rev-vdW-DF2 made the structures and vibrations, from starts that learned potentials proposed, and r²SCAN+rVV10, optB88-vdW and RPBE are single points on those structures. optB88-vdW is close kin to rev-vdW-DF2, so their agreement shows little, and RPBE has no dispersion, so it binds large fragments too weakly. A star marks what is adsorbed. Each fragment is alone in its cell on a clean face, where a film that grows is crowded and rough. Energies are electronic, with no zero-point energy unless they say so. Against 9 binding energies of H, O and small molecules on Ru, Rh and Ir, derived from measurements, the mean absolute error was 0.33 eV (29% of the mean size) in rev-vdW-DF2, 0.49 (43%) in r²SCAN+rVV10, 0.33 (29%) in optB88-vdW and 0.29 (25%) in RPBE. In rev-vdW-DF2, all of them were too strong. RPBE's error is mostly that of NH₃ and two alkanes, which it binds too weakly or not at all. In rev-vdW-DF2, 7 differences between them of over 0.2 eV (0.61 on average) were 25% off, and 100% had the right sign. So rev-vdW-DF2 missed our pass mark (0.2 eV and 25%, with differences under 50% off and 85% right in sign). Trends between faces are barely tested. No measured case had a halogen, a precursor or a large ligand, or was on Mo or a compound."], "members": [{"member": "Mo(110)", "note": "In DFT 2 of its 4 starts didn't stay whole, and the lowest of those became Si(CH3)2* + Br*, so this minimum may be a high and short-lived one, whose energy is no guide to how strongly the face binds it.", "rev-vdW-DF2": -0.16, "r²SCAN+rVV10": -0.11, "optB88-vdW": -0.22, "RPBE": 1.23}, {"member": "W(110)", "note": "In DFT 3 of its 5 starts didn't stay whole, and the lowest of those became Si(CH3)2* + Br*, so this minimum may be a high and short-lived one, whose energy is no guide to how strongly the face binds it.", "rev-vdW-DF2": 0.05, "r²SCAN+rVV10": 0.08, "optB88-vdW": 0.0, "RPBE": 1.47}], "agreement": {"margin": 0.05, "all methods but RPBE": {"on_each_member's_sign": {"agree": 1, "disagree": 0, "too_close_to_tell": 1}, "on_each_pair's_order": {"agree": 1, "disagree": 0}}, "all methods": {"on_each_member's_sign": {"agree": 0, "disagree": 1, "too_close_to_tell": 1}, "on_each_pair's_order": {"agree": 1, "disagree": 0}}, "r²SCAN+rVV10 against rev-vdW-DF2": {"on_each_member's_sign": {"agree": 1, "disagree": 0, "too_close_to_tell": 1}, "on_each_pair's_order": {"agree": 1, "disagree": 0}, "mean_difference": 0.04, "mean_absolute_difference_as_percent_of_the_mean_size": 38.1, "mean_absolute_difference_in_changes_between_members_as_percent_of_their_mean_size": 9.5}, "optB88-vdW against rev-vdW-DF2": {"on_each_member's_sign": {"agree": 1, "disagree": 0, "too_close_to_tell": 1}, "on_each_pair's_order": {"agree": 1, "disagree": 0}, "mean_difference": -0.055, "mean_absolute_difference_as_percent_of_the_mean_size": 52.4, "mean_absolute_difference_in_changes_between_members_as_percent_of_their_mean_size": 4.8}, "RPBE against rev-vdW-DF2": {"on_each_member's_sign": {"agree": 0, "disagree": 1, "too_close_to_tell": 1}, "on_each_pair's_order": {"agree": 1, "disagree": 0}, "mean_difference": 1.4, "mean_absolute_difference_as_percent_of_the_mean_size": 1338.1, "mean_absolute_difference_in_changes_between_members_as_percent_of_their_mean_size": 14.3}}}]}